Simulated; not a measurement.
{"formula": "TbPdSb", "space_group": "P6_3/mmc", "property": "plasma frequency and Fermi velocity", "method": {"name": "r²SCAN", "program": "Our DFT code and BoltzTraP2 26.3.1", "known_error": "In our tests on 28 metals, its plasma frequencies missed the measured ones by 13% in the median and were mostly too high, most of all in the magnets Fe and FeSn, at 1.7 and 2.6 times the measured."}, "notes": ["BoltzTraP2 interpolated the bands from 5400 irreducible k-points. The sums over the Fermi surface are at 300 K, without spin–orbit coupling. The plasma frequency is Drude's, unscreened. All electrons are taken to have one mean free path λ, which isn't calculated. Correlations that make electrons heavier are left out.", "The remaining notes are on the crystal's structure and ground state.", "A real form can lie above another if it is made at high pressure or temperature. DFT can also misrank two forms, as r²SCAN puts rutile above anatase, and hcp Co above bcc.", "Tb is calculated as trivalent, with its 4f electrons held in the core, so their moment and levels are left out. Its PAW file is pslibrary's, regenerated with an added f projector that was set by agreement with VASP.", "The ground state's values with spin–orbit coupling are our DFT code's without it, plus the changes that VASP finds in r²SCAN, since our DFT code can't add it with our PAW files that hold 4f electrons in the core."], "values": {"plasma_frequency_eV": 1.83, "rms_fermi_velocity_1e5_m_per_s": 2.81, "resistivity_times_mean_free_path_1e-16_ohm_m2": 58.3, "lowest_plasma_frequency_eV": 1.24, "highest_plasma_frequency_eV": 2.06, "resistivity_times_mean_free_path_along_best_axis_1e-16_ohm_m2": 49.9, "resistivity_times_mean_free_path_along_worst_axis_1e-16_ohm_m2": 87.9}, "structure": {"cell": {"a": 4.539, "c": 7.691}, "sites": [["Tb", "2a", 0, 0, 0], ["Pd", "2c", "1/3", "2/3", 0.25], ["Sb", "2d", "1/3", "2/3", 0.75]], "relaxed_in": "r²SCAN", "starting_structure": "a calculated one from the Materials Project"}, "ground_state": {"method": "r²SCAN", "program": "our DFT code", "energy_above_hull_meV_per_atom": 118, "magnetic_order_without_4f_moments": "none"}, "notes_on_the_results": {"notes": ["The plasma frequency is 2.06 eV in the ab plane and 1.24 along c, with a root mean square of 1.83. On their own k-mesh, these sums have 0.37 states per eV and atom at the Fermi level.", "The resistivity times λ is 49.9 × 10⁻¹⁶ Ω m² in the ab plane and 87.9 along c, with a harmonic mean of 58.3.", "The remaining notes are on the crystal's structure and ground state.", "The crystal lies 118 meV per atom above another structure of this formula, one built by analogy with a form of TbPtSb, in space group F-43m."]}, "run_times": {"this_property": ["Our DFT code, r²SCAN single point with band energies, 2 runs (6 atoms, 405 k-points): 14 s (bands at 56 k-points) and 18 s (bands at 135 k-points) on 4 vCPUs (AMD EPYC).", "Our DFT code, r²SCAN single point with band energies, 11 runs (6 atoms, 405 k-points): from 9 s (bands at 320 k-points) to 33 s (bands at 2,002 k-points) on 16 vCPUs (AMD EPYC), summing to 3.3 min.", "BoltzTraP2, band interpolation and Boltzmann transport, 5 runs (6 atoms, 6 bands): from 5 s (135 irreducible k-points) to 35 s (2,002 irreducible k-points) on 4 vCPUs (Intel Xeon), summing to 61 s.", "BoltzTraP2, band interpolation and Boltzmann transport (6 atoms, 6 bands, 5,400 irreducible k-points): 3.2 min on 32 vCPUs (Intel Xeon).", "Together these used 2.7 vCPU-hours."]}}